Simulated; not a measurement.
{"formula": "Ba4AuSb2", "space_group": "R-3m", "property": "electric field gradients and quadrupole couplings", "method": {"name": "r²SCAN+rVV10", "program": "dft", "known_error": "These runs use's own PAW data, which differ from the ground state's."}, "notes": ["The gradients are for atoms at rest. Vzz is the tensor's principal value of largest size. A coupling is the size of eQVzz/h, for the isotope's tabulated quadrupole moment Q (Stone, IAEA, INDC(NDS)-0833, 2021). A site's number counts its element's sites in the structure's order.", "Spin–orbit coupling is left out, which can move the gradients at and beside Au and Sb. In our tests it moved some heavy elements' by next to nothing, and Bi's in Bi₂Se₃ by over half."], "caution": "Some of these results are doubtful; see the notes after them.", "structure": {"cell": {"a": 5.803, "c": 28.489}, "sites": [["Ba", "6c", 0, 0, 0.1214], ["Ba", "6c", 0, 0, 0.3712], ["Au", "3a", 0, 0, 0], ["Sb", "6c", 0, 0, 0.2464]], "relaxed_in": "r²SCAN+rVV10", "starting_structure": "a calculated one from the Alexandria database"}, "values": {"sites": {"Ba1": {"Vzz_1e21_V_per_m2": -1.03, "asymmetry": 0.0, "isotope": "137Ba", "quadrupole_coupling_size_MHz": 5.9, "highest_NQR_line_MHz": 2.95}, "Ba2": {"Vzz_1e21_V_per_m2": 0.15, "asymmetry": 0.0, "isotope": "137Ba", "quadrupole_coupling_size_MHz": 0.83, "highest_NQR_line_MHz": 0.415}, "Au": {"Vzz_1e21_V_per_m2": -2.21, "asymmetry": 0.0, "Vzz_axis": "along c (towards a neighbouring Ba)", "isotope": "197Au", "quadrupole_coupling_size_MHz": 29.3, "highest_NQR_line_MHz": 14.6}, "Sb": {"Vzz_1e21_V_per_m2": 0.13, "asymmetry": 0.0, "isotope": "121Sb", "quadrupole_coupling_size_MHz": 1.71, "highest_NQR_line_MHz": 0.512}}}, "ground_state": {"method": "r²SCAN+rVV10", "program": "dft", "energy_above_hull_meV_per_atom": 50, "magnetic_order": "none"}, "notes_on_the_results": {"notes": ["By Löwdin's projections in the DFT code, Au's d orbitals hold 9.76 electrons, and dxy + dx²−y² − (dxz + dyz)/2 − dz² is 0.00, with z along the axis of Vzz. These counts move charge from anions to cations, so they compare only between sites with like neighbours, and to about 0.03 electron. A positive imbalance makes Vzz more positive, but uneven p orbitals, which aren't counted, often outweigh it.", "The gradient at Au is less sure than the known error says. Those of linear gold(I) were 11 to 38% too small, and those of square-planar gold(III) up to 1.9 mm/s off, most of all where the measured one is near zero.", "At Ba1, Ba2 and Sb, a coarser mesh of k-points may change the gradient by up to a quarter, or by 0.04 × 10²¹ V/m² where it is small."]}, "run_times": {"this_property": ["r²SCAN+rVV10 single point with electric field gradients (7 atoms, 1,372 k-points): 1.8 min on 4 vCPUs (Intel Xeon).", "r²SCAN+rVV10 single point with electric field gradients on a coarser k-mesh as a check (7 atoms, 864 k-points): 29 s on 4 vCPUs (Intel Xeon).", "r²SCAN+rVV10 single point (7 atoms, 392 k-points): 34 s on 4 vCPUs (AMD EPYC).", "Together these used 12 vCPU-minutes."]}}